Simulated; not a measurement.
{"formula": "Sc3Cu4Zn2", "space_group": "C2/m", "property": "relaxed structure and formation energy", "method": {"name": "r²SCAN", "program": "dft", "known_error": "On alloys and other crystals with few anions or none in our tests, it missed measured formation enthalpies by 0.05 eV per atom and volumes by 1.5% on average. Its competing phases and elements may have used any of our builds. Put on one zero, their energies agreed within 0.13 meV per atom in nine of ten, but about one magnetic run in fifty ended in another state."}, "notes": ["A learned potential took the relaxation's first steps, and DFT finished it. No distortion of lower symmetry was looked for, except any that an order of spins or orbitals brings, so the crystal may be unstable against one.", "The hull is built from a list of measured and predicted phases of these elements, in the same method. Most of those were relaxed by a learned potential and then loosely by DFT, which in a few left the potential's cell as it was.", "In our tests the cohesive energies of 22 transition metals missed by 0.4 eV per atom on average, and a compound carries its elements' errors in proportion.", "The states at the Fermi level are averaged over about 0.1 eV.", "A label such as Sc1 counts that element's sites, in the structure's order.", "The formation energy is relative to hcp Sc (ferromagnetic in r²SCAN, unlike the real metal; the moments lower that metal by about 40 meV per Sc atom), fcc Cu and hcp Zn.", "Our list of phases has no other structure of this formula, so none was compared."], "structure": {"cell": {"a": 9.688, "b": 4.228, "c": 7.892, "beta": 117.78}, "sites": [["Sc", "2a", 0, 0, 0], ["Sc", "4i", 0.3494, 0, 0.3136], ["Cu", "4i", 0.0688, 0, 0.4023], ["Cu", "4i", 0.2682, 0, 0.934], ["Zn", "4i", 0.3558, 0, 0.6891]], "relaxed_in": "r²SCAN", "before_relaxation": {"source": "a calculated one from the Alexandria database", "space_group": "C2/m", "cell": {"a": 9.747, "b": 4.26, "c": 8.044, "beta": 118.63}, "sites": [["Sc", "2a", 0, 0, 0], ["Sc", "4i", 0.3462, 0, 0.3161], ["Cu", "4i", 0.0666, 0, 0.4007], ["Cu", "4i", 0.2714, 0, 0.937], ["Zn", "4i", 0.3624, 0, 0.6963]]}}, "values": {"formation_energy_eV_per_atom": -0.272, "energy_above_hull_meV_per_atom": 35, "cohesive_energy_eV_per_atom": 3.67, "band_gap_eV": 0.0, "states_at_fermi_level_per_eV_per_atom": 0.59, "unenhanced_sommerfeld_coefficient_mJ_per_K2_per_mol_of_atoms": 1.4, "density_g_per_cm3": 6.04, "volume_Å3_per_atom": 15.89, "magnetic_order": "none", "dimensions_of_bonding": 3, "is_polar": false, "nearest_neighbours_Å": {"Cu–Zn": 2.45, "Sc–Cu": 2.72}, "neighbours": {"Sc1": "8 Cu (2 at 2.88, 2 at 2.92 and 4 at 2.95 Å), 4 Zn at 3.04 Å and 2 Sc at 3.13 Å", "Sc2": "8 Cu at 2.72 to 3.11 Å, 4 Zn (1 at 2.87, 2 at 2.89 and 1 at 2.94 Å) and 2 Sc at 3.03 and 3.13 Å", "Cu1": "3 Zn (2 at 2.45 and 1 at 2.64 Å), 2 Cu at 2.46 and 3.10 Å and 6 Sc at 2.84 to 3.11 Å", "Cu2": "1 Zn at 2.45 Å, 3 Cu (2 at 2.45 and 1 at 3.10 Å) and 6 Sc at 2.72 to 2.95 Å", "Zn": "4 Cu (3 at 2.45 and 1 at 2.64 Å) and 6 Sc at 2.87 to 3.04 Å"}, "shortest_distances_of_other_pairs_Å": {"Zn–Zn": 3.45}, "lowest_mixture_of_other_formulas": [{"formula": "ScCuZn", "space_group": "P-62m", "share_of_atoms": 0.667, "formation_energy_eV_per_atom": -0.338, "structure_is_from": "OQMD"}, {"formula": "ScCu2", "space_group": "I4/mmm", "share_of_atoms": 0.333, "formation_energy_eV_per_atom": -0.245, "structure_is_from": "the Materials Project"}], "energy_above_that_mixture_meV_per_atom": 35}, "notes_on_the_results": {"notes": ["No lower state came from starting with parallel or opposed spins."]}, "run_times": {"relaxation_and_ground_state": ["The learned potential PET-MAD, first guess at the structure, which DFT may not use (9 atoms): 10 s on 4 vCPUs (AMD EPYC).", "r²SCAN single point, 4 runs (9 atoms): from 13 s (72 k-points, spin-polarised) to 17 s (240 k-points, light settings) on 4 vCPUs (AMD EPYC), summing to 56 s.", "r²SCAN single point, 10 runs: from 8 s (9 atoms, 240 k-points, spin-polarised, light settings) to 24 s (18 atoms, 120 k-points, spin-polarised, light settings) on 16 vCPUs (AMD EPYC), summing to 2.4 min.", "r²SCAN relaxation (9 atoms, 288 k-points, 6 steps): 15 s on 16 vCPUs (AMD EPYC).", "r²SCAN single point with band energies (9 atoms, 324 k-points, bands at 418 k-points): 14 s on 16 vCPUs (AMD EPYC).", "Together these used 51 vCPU-minutes."]}}